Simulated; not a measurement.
{"formula": "Y3Cu2Ga7", "space_group": "R-3m", "property": "relaxed structure and formation energy", "method": {"name": "r²SCAN", "program": "dft", "known_error": "On alloys and other crystals with few anions or none in our tests, it missed measured formation enthalpies by 0.05 eV per atom and volumes by 1.5% on average. Its competing phases and elements may have used any of our builds. Put on one zero, their energies agreed within 0.13 meV per atom in nine of ten, but about one magnetic run in fifty ended in another state."}, "notes": ["A learned potential took the relaxation's first steps, and DFT finished it. No distortion of lower symmetry was looked for, except any that an order of spins or orbitals brings, so the crystal may be unstable against one.", "The hull is built from a list of measured and predicted phases of these elements, in the same method. Most of those were relaxed by a learned potential and then loosely by DFT, which in a few left the potential's cell as it was.", "In our tests the cohesive energies of 22 transition metals missed by 0.4 eV per atom on average, and a compound carries its elements' errors in proportion.", "The states at the Fermi level are averaged over about 0.1 eV.", "A label such as Y1 counts that element's sites, in the structure's order.", "The formation energy is relative to hcp Y (ferromagnetic in r²SCAN, unlike the real metal; the moments lower that metal by about 40 meV per Y atom), fcc Cu and α-Ga."], "values": {"formation_energy_eV_per_atom": -0.542, "energy_above_hull_meV_per_atom": 85, "cohesive_energy_eV_per_atom": 3.88, "band_gap_eV": 0.0, "states_at_fermi_level_per_eV_per_atom": 0.3, "unenhanced_sommerfeld_coefficient_mJ_per_K2_per_mol_of_atoms": 0.7, "density_g_per_cm3": 6.89, "volume_Å3_per_atom": 17.71, "magnetic_order": "none", "dimensions_of_bonding": 3, "is_polar": false, "nearest_neighbours_Å": {"Cu–Ga": 2.49, "Ga–Ga": 2.63, "Y–Cu": 3.13, "Y–Ga": 3.13}, "neighbours": {"Y1": "6 Cu at 3.13 Å, 12 Ga at 3.36 Å and 2 Y at 3.56 Å", "Y2": "12 Ga (6 at 3.13, 3 at 3.19 and 3 at 3.20 Å) and 4 Y (3 at 3.37 and 1 at 3.56 Å)", "Cu": "6 Ga (3 at 2.49 and 3 at 2.57 Å), 3 Y at 3.13 Å and 3 Cu at 3.13 Å", "Ga1": "6 Ga at 2.72 Å and 6 Y at 3.19 Å [icosahedron]", "Ga2": "2 Cu at 2.49 and 2.57 Å, 5 Ga (2 at 2.63, 1 at 2.72 and 2 at 2.79 Å) and 5 Y (2 at 3.13, 1 at 3.20 and 2 at 3.36 Å) [icosahedron]"}, "lowest_mixture_of_other_formulas": [{"formula": "Y2Cu3Ga5", "space_group": "Ibam", "share_of_atoms": 0.417, "formation_energy_eV_per_atom": -0.536, "structure_is_from": "Alexandria"}, {"formula": "YGa2", "space_group": "P6/mmm", "share_of_atoms": 0.375, "formation_energy_eV_per_atom": -0.773, "structure_is_from": "the Materials Project"}, {"formula": "YCuGa3", "space_group": "I4mm", "share_of_atoms": 0.208, "formation_energy_eV_per_atom": -0.542, "structure_is_by_analogy": true}], "energy_above_that_mixture_meV_per_atom": 85}, "structure": {"cell": {"a": 5.416, "c": 25.092}, "sites": [["Y", "3a", 0, 0, 0], ["Y", "6c", 0, 0, 0.1418], ["Cu", "6c", 0, 0, 0.3367], ["Ga", "3b", 0, 0, 0.5], ["Ga", "18h", 0.1619, 0.8381, 0.2541]], "relaxed_in": "r²SCAN", "before_relaxation": {"source": "a calculated one from the Alexandria database", "space_group": "R-3m", "cell": {"a": 5.47, "c": 25.311}, "sites": [["Y", "3a", 0, 0, 0], ["Y", "6c", 0, 0, 0.1417], ["Cu", "6c", 0, 0, 0.3367], ["Ga", "3b", 0, 0, 0.5], ["Ga", "18h", 0.1617, 0.8383, 0.2538]]}}, "notes_on_the_results": {"notes": ["Another structure of this formula, one from Alexandria in space group Cmmm, lies 37 meV per atom below the crystal. That structure has a formation energy of −0.579 eV per atom and 18.6 Å³ per atom, and is listed with 12 atoms in its primitive cell. On its own mesh of k-points, that structure's gap is zero in r²SCAN.", "The relaxed crystal is itself among the listed phases, one built by analogy with a form of Y₃Cu₂Al₇.", "No lower state came from starting with parallel or opposed spins.", "Its electrons could fill whole bands, but these overlap the next by at least 1.55 eV."]}, "run_times": {"relaxation_and_ground_state": ["The learned potential PET-MAD, first guess at the structure, which DFT may not use (12 atoms): 19 s on 4 vCPUs (AMD EPYC).", "r²SCAN single point, 9 runs (12 atoms): from 12 s (196 k-points, light settings) to 45 s (196 k-points, spin-polarised, light settings) on 4 vCPUs (Intel Xeon), summing to 3.8 min.", "r²SCAN single point, 3 runs (24 atoms, spin-polarised, light settings): from 10 s to 39 s (both of those: 98 k-points) on 16 vCPUs, summing to 83 s.", "r²SCAN relaxation (12 atoms, 196 k-points, 5 steps): 14 s on 16 vCPUs (Intel Xeon).", "r²SCAN single point with band energies (12 atoms, 242 k-points, bands at 150 k-points): 11 s on 16 vCPUs (Intel Xeon).", "Together these used 45 vCPU-minutes."]}}